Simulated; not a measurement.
{"formula": "KInSb", "space_group": "C2/m", "property": "relaxed structure and formation energy", "method": {"name": "r²SCAN+rVV10", "program": "dft"}, "notes": ["A learned potential took the relaxation's first steps, and DFT finished it. No distortion of lower symmetry was looked for, except any that an order of spins or orbitals brings, so the crystal may be unstable against one.", "The values with spin–orbit coupling rest on a further run, with no atom moved. All the others leave it out.", "The hull is built from a list of measured and predicted phases of these elements, in the same method. Most of those were relaxed by a learned potential and then loosely by DFT, which in a few left the potential's cell as it was.", "The formation energy is relative to bcc K, fcc In and rhombohedral Sb."], "caution": "Some of these results are doubtful; see the notes after them.", "structure": {"cell": {"a": 11.644, "b": 4.623, "c": 8.068, "beta": 100.62}, "sites": [["K", "4i", 0.1203, 0, 0.3173], ["In", "4i", 0.3842, 0, 0.0464], ["Sb", "4i", 0.1774, 0, 0.7696]], "relaxed_in": "r²SCAN+rVV10", "before_relaxation": {"source": "a calculated one from the Open Quantum Materials Database", "space_group": "C2/m", "cell": {"a": 11.787, "b": 4.706, "c": 8.245, "beta": 100.5}, "sites": [["K", "4i", 0.1215, 0, 0.3199], ["In", "4i", 0.3834, 0, 0.0459], ["Sb", "4i", 0.177, 0, 0.7702]]}}, "values": {"formation_energy_eV_per_atom": -0.487, "energy_above_hull_meV_per_atom": 14, "cohesive_energy_eV_per_atom": 2.61, "band_gap_eV": 0.41, "gap_is_direct": false, "least_direct_gap_eV": 0.64, "density_g_per_cm3": 4.29, "volume_Å3_per_atom": 35.58, "magnetic_order": "none", "formation_energy_with_spin_orbit_eV_per_atom": -0.489, "band_gap_with_spin_orbit_eV": 0.36, "least_direct_gap_with_spin_orbit_eV": 0.57, "dimensions_of_bonding": 3, "is_polar": false, "nearest_neighbours_Å": {"In–Sb": 2.91, "K–Sb": 3.41}, "neighbours": {"K": "4 Sb (1 at 3.41, 2 at 3.46 and 1 at 3.59 Å), 5 In (2 at 3.73, 2 at 3.93 and 1 at 4.09 Å) and 3 K (1 at 4.42 and 2 at 4.46 Å)", "In": "3 Sb (2 at 2.91 and 1 at 2.97 Å), 1 In at 2.93 Å and 4 K (2 at 3.73 and 2 at 3.93 Å) [2 more In at 3.85 Å]", "Sb": "3 In (2 at 2.91 and 1 at 2.97 Å) and 4 K (1 at 3.41, 2 at 3.46 and 1 at 3.59 Å)"}, "lowest_mixture_of_other_formulas": [{"formula": "K3In2Sb3", "space_group": "Cmce", "share_of_atoms": 0.667, "formation_energy_eV_per_atom": -0.524, "structure_is_by_analogy": true}, {"formula": "K2In2Sb3", "space_group": "P2_1/c", "share_of_atoms": 0.194, "formation_energy_eV_per_atom": -0.485, "structure_is_from": "the Materials Project"}, {"formula": "KIn4", "space_group": "I4/mmm", "share_of_atoms": 0.139, "formation_energy_eV_per_atom": -0.237, "structure_is_from": "the Materials Project"}], "energy_above_that_mixture_meV_per_atom": -11}, "notes_on_the_results": {"notes": ["With a gap as narrow as this crystal's, r²SCAN+rVV10 can put the wrong valley lowest, as it does in Ge.", "The crystal lies 14 meV per atom above another structure of this formula, one from Alexandria in space group C2/m too but with its atoms arranged differently. That structure has a formation energy of −0.501 eV per atom and 32.9 Å³ per atom, and is listed with 6 atoms in its primitive cell. On its own mesh of k-points, that structure's gap is 0.6 eV in r²SCAN+rVV10 (a full calculation, which looks between those k-points, may find it up to 1 eV narrower, or closed).", "The relaxed crystal is itself among the listed phases, one from OQMD.", "No moments survive from a start with parallel spins.", "The band gap is indirect, from a point near k = (1, 0.04, 0) to a point near k = (0.61, 0, −0.18). At their nearest, the two edges' k-points lie 0.29 Å⁻¹ apart. The least direct gap lies at a point near k = (0.71, 0, −0.14). Here k is in the reciprocal axes of the conventional cell.", "In r²SCAN+rVV10, a gap as narrow as this crystal's is often half the real one, or less."], "on_the_method": {"known_error": "On compounds with a large volume per atom in our tests, it missed measured formation enthalpies by 0.06 eV per atom and volumes by 1.7% on average. Its competing phases and elements may have used any of our builds. Put on one zero, their energies agreed within 0.13 meV per atom in nine of ten, but about one magnetic run in fifty ended in another state."}}, "run_times": {"relaxation_and_ground_state": ["The learned potential PET-MAD, first guess at the structure, which DFT may not use (6 atoms): 11 s on 4 vCPUs (Intel Xeon).", "r²SCAN+rVV10 single point, 2 runs (6 atoms): 5 s (60 k-points) and 6 s (50 k-points, spin-polarised) on 4 vCPUs.", "r²SCAN+rVV10 relaxation (6 atoms, 100 k-points, 8 steps): 48 s on 4 vCPUs (Intel Xeon Platinum 8124M).", "r²SCAN+rVV10 relaxation (6 atoms, 200 k-points, 5 steps): 10 s on 16 vCPUs (AMD EPYC).", "r²SCAN+rVV10 single point with band energies, 4 runs (6 atoms, 120 k-points): from 8 s (bands at 26 k-points) to 11 s (bands at 18 k-points) on 4 vCPUs, summing to 39 s.", "r²SCAN+rVV10 single point with band energies (6 atoms, 120 k-points, bands at 11 k-points): 6 s on 16 vCPUs (AMD EPYC).", "r²SCAN+rVV10+SOC single point with band energies (6 atoms, 60 k-points, bands at 13 k-points): 12 s on 4 vCPUs (Intel Xeon 6975P-C).", "Together these used 12 vCPU-minutes."]}}